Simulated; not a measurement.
{"formula": "ZrNb2Al4", "space_group": "I4/mmm", "property": "optical response and colour of a metal", "method": {"name": "r²SCAN", "program": "dft", "known_error": "In our tests on 21 metals, its reflectance near 633 nm missed the measured one by 4 percentage points in the median, but by 19 to 28 in copper, TiN and AuAl₂, and in an earlier test by 38 in VN."}, "notes": ["The spectrum is that of independent particles, without local fields or spin–orbit coupling. The free electrons' damping isn't calculated, but taken as 0.1 eV. The transitions between bands are smeared by 0.1 eV, and their lifetimes, which would smooth peaks and dips, are left out.", "A reflectance is a flat surface's at normal incidence, and the colour is that of its mirror reflection in daylight. They and ε are means over polarisations. The film is free-standing and has that mean ε, and the sunlight is AM1.5G. The sphere is far smaller than the wavelength, and a value for a range is a mean over photon energy. The dip is the lowest clear local minimum from 390 to 750 nm, and its place is only rough.", "The lowest plasmon is taken as the first energy at which ε₁ rises through zero with an ε₂ under 2, or under 5 if that zero is sharp. The strongest peak of energy loss can lie far higher. Over 8 eV ε₁ often grazes zero, so the plasmon can be many eV wide, and another zero could have counted. Its energy hasn't been tested against measurement."], "values": {"unscreened_plasma_energy_of_free_electrons_eV": 2.09, "least_unscreened_plasma_energy_over_polarisations_eV": 2.01, "polarisation_of_plasmon_and_onset": "along c", "lowest_plasmon_eV": 17.58, "interband_onset_eV": null, "reflectance_percent": {"450 nm": 52, "550 nm": 51, "633 nm": 49, "650 nm": 50}, "permittivity_at_633_nm": {"ε1": 3.6, "ε2": 18}, "dip_in_reflectance": {"wavelength_nm": 620, "reflectance_percent": 48}, "interband_ε2": {"0.5 eV": 70, "0.75 eV": 60, "1 eV": 41, "1.25 eV": 33, "1.5 eV": 29, "2 eV": 18, "3 eV": 14, "5 eV": 11}, "colour_CIELAB": {"L*": 77, "a*": -2, "b*": -1, "C*": 2}, "sunlight_absorbed_by_an_opaque_piece_percent": 43, "daylight_through_a_10_nm_film_percent": 22, "width_of_hyperbolic_range_eV": 0.0, "absorption_of_a_small_sphere_in_water_um2_per_um3": {"400 to 700 nm": 14, "700 to 1350 nm": 4.9}, "mean_interband_ε2_from_800_to_2500_nm": 46}, "structure": {"cell": {"a": 6.738, "c": 5.415}, "sites": [["Zr", "2a", 0, 0, 0], ["Nb", "4d", 0, 0.5, 0.25], ["Al", "8h", 0.3047, 0.3047, 0]], "relaxed_in": "r²SCAN", "starting_structure": "a calculated one from the Alexandria database"}, "ground_state": {"method": "r²SCAN", "program": "dft", "energy_above_hull_meV_per_atom": 22, "magnetic_order": "none"}, "notes_on_the_results": {"notes": ["The free electrons' plasma energy is 2.09 eV (2.0 across c and 2.2 along c). The plasmon is given for light polarised along c, where the crystal conducts best. That polarisation's ε₁ first rises through zero at 0.22 eV, but with an ε₂ of 171 that is too damped to count as a plasmon. The lowest zero that is sharp, or has little loss, is the plasmon at 17.58 eV.", "Up to 8 eV, the mean ε₂ of the transitions between bands has a local peak of 14 at 4.2 eV. For light polarised along c, the ε₂ of the transitions between bands is already over 1 at 0.3 eV, the lowest energy that is looked at, so no onset is given. A clear window, in which it stays under 1 just above the plasmon, is looked for only where the plasmon lies under 5 eV.", "At 633 nm, depending on the polarisation, it reflects 47% across c and 53% along c, a contrast of 6 points.", "Between 0.5 and 5 eV, a small sphere of it in water absorbs with its most prominent peak at 3.29 eV, where its cross-section for each volume is 29 μm² per μm³ and ε is 0.53 + 10i for the polarisation that absorbs most. By 5 eV that cross-section has risen further, to 46. The sphere's plasmon needs ε₁ near −3.5 and a small ε₂.", "From 0.82 eV to 1.23 eV, ε₁ is negative for one polarisation and positive for another, and that is the widest of several such stretches. But to count as hyperbolic it has to be larger in size than ε₂ in both, and no such range is 0.05 eV wide. Within that stretch it comes nearest at 1.12 eV, where ε is 3.9 + 34i across c and −4.4 + 36i along c."]}, "run_times": {"this_property": ["r²SCAN single point with independent-particle optics (7 atoms, 8×8×8 k-mesh, 52 empty bands): 14 min on 4 vCPUs (AMD EPYC)."]}}